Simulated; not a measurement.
{"formula": "VFeRh4Zn2", "space_group": "P4/mmm", "property": "electric field gradients and quadrupole couplings", "method": {"name": "r²SCAN", "program": "dft", "known_error": "In our tests on 74 crystals, none a known magnet or with a U, 83 quadrupole couplings lay typically 10% from the measured ones, but small ones can be far off, and in four salts with nearly degenerate d orbitals Fe's Mössbauer splittings were mostly 1.6 to 3 times too large."}, "notes": ["The gradients are for atoms at rest. Vzz is the tensor's principal value of largest size. A coupling is the size of eQVzz/h, for the isotope's tabulated quadrupole moment Q (Stone, IAEA, INDC(NDS)-0833, 2021). A site's number counts its element's sites in the structure's order.", "The gradients are those of the magnetic state, whose order, uneven filling of the orbitals or slight distortion can give a site a gradient or an asymmetry that the structure's symmetry forbids. Where it makes a site's atoms differ, the largest is given. An NQR line leaves out the hyperfine field of that order, which would split it.", "The remaining notes are on the crystal's structure and ground state.", "r²SCAN can give a metal moments that are too large, or that the real one lacks, and can choose the wrong order."], "caution": "Some of these results are doubtful; see the notes after them.", "values": {"sites": {"V": {"Vzz_1e21_V_per_m2": 0.66, "asymmetry": 0.0, "Vzz_axis": "along c", "isotope": "51V", "quadrupole_coupling_size_MHz": 0.831, "highest_NQR_line_MHz": 0.178}, "Fe": {"Vzz_1e21_V_per_m2": -0.04, "asymmetry": 0.0}, "Rh": {"Vzz_1e21_V_per_m2": 2.98, "asymmetry": 0.97}, "Zn1": {"Vzz_1e21_V_per_m2": -0.07, "asymmetry": 0.0, "isotope": "67Zn", "quadrupole_coupling_size_MHz": 0.217, "highest_NQR_line_MHz": 0.065}, "Zn2": {"Vzz_1e21_V_per_m2": 0.13, "asymmetry": 0.0, "isotope": "67Zn", "quadrupole_coupling_size_MHz": 0.38, "highest_NQR_line_MHz": 0.114}}}, "structure": {"cell": {"a": 4.206, "c": 6.015}, "sites": [["V", "1a", 0, 0, 0], ["Fe", "1d", 0.5, 0.5, 0.5], ["Rh", "4i", 0, 0.5, 0.2483], ["Zn", "1b", 0, 0, 0.5], ["Zn", "1c", 0.5, 0.5, 0]], "relaxed_in": "r²SCAN", "starting_structure": "a calculated one from the Open Quantum Materials Database"}, "ground_state": {"method": "r²SCAN", "program": "dft", "energy_above_hull_meV_per_atom": 0, "magnetic_order": "ferromagnetic"}, "notes_on_the_results": {"notes": ["By Löwdin's projections, V's d orbitals hold 3.79 electrons, and dxy + dx²−y² − (dxz + dyz)/2 − dz² is +0.04, with z along the axis of Vzz. These counts move charge from anions to cations, so they compare only between sites with like neighbours, and to about 0.03 electron. A positive imbalance makes Vzz more positive, but uneven p orbitals, which aren't counted, often outweigh it.", "At Fe, Rh, Zn1 and Zn2, a coarser mesh of k-points may change the gradient by up to a quarter, or by 0.04 × 10²¹ V/m² where it is small.", "Where the asymmetry is near 1, Vzz's sign and axis say little."]}, "run_times": {"this_property": ["r²SCAN single point with electric field gradients, 2 runs (8 atoms, spin-polarised): 41 s (1,694 k-points) and 73 s (3,600 k-points) on 16 vCPUs (AMD EPYC).", "r²SCAN single point (8 atoms, 810 k-points, spin-polarised): 76 s on 4 vCPUs (AMD EPYC).", "Together these used 35 vCPU-minutes."]}}